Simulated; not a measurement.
{"formula": "IrAs2", "space_group": "P2_1/c", "property": "an insulator's gap by self-consistent GW, with excitons in the screening", "method": {"name": "QSGW with the vertex, starting from the crystal as relaxed in r²SCAN", "program": "VASP 6.6.1; our DFT code", "as_run": ["QSGW with the vertex, by VASP on top of our DFT code's G₀W₀, on the structure that r²SCAN relaxed in our DFT code, without spin–orbit coupling or phonons. Starting from HSE06, the levels and orbitals are iterated in both G and the screening, first plainly and then with the attraction between electrons and holes in the screening."], "by_quantity": ["band gap, least direct gap: QSGW with the vertex"], "in_general": "Quasiparticle self-consistent GW, with a vertex that adds the attraction between electrons and holes to its screening, and so removes most of plain QSGW's excess. A like method missed measured gaps by 0.3 eV on average over 101 crystals (Großmann and colleagues, 2025). Spin–orbit coupling and phonons, which both narrow gaps, are left out. Our DFT code calculates the first step and VASP the further cycles. Our own scripts extrapolate the first step in plane waves and k-points, add the cycles' change, corrected for their coarse mesh, and interpolate onto denser bands."}, "notes": ["QSGW with the vertex, by VASP on top of our DFT code's G₀W₀, on the structure that r²SCAN relaxed in our DFT code, without spin–orbit coupling or phonons. Starting from HSE06, the levels and orbitals are iterated in both G and the screening, first plainly and then with the attraction between electrons and holes in the screening.", "The attraction between electrons and holes makes the electrons screen more strongly, and that is what narrows the gap."], "structure": {"cell": {"a": 6.09, "b": 6.097, "c": 6.189, "beta": 112.89}, "sites": [["Ir", "4e", 0.2275, 0.0004, 0.2085], ["As", "4e", 0.1616, 0.1291, 0.8161], ["As", "4e", 0.3456, 0.6256, 0.1265]], "relaxed_in": "r²SCAN", "starting_structure": "a measured one from the Crystallography Open Database"}, "values": {"band_gap_by_QSGW_with_the_vertex_in_eV": 1.12, "least_direct_gap_by_QSGW_with_the_vertex_in_eV": 1.29}, "notes_on_the_results": {"notes": ["Band gap by QSGW with the vertex: 1.12 eV, indirect, from a point near k = (0.41, 0.49, −0.55) to Γ. The least direct gap is 1.29 eV, at the zone-boundary point k = (0.5, 0.5, −0.5). In r²SCAN the valence-band top lies elsewhere, at the zone-boundary point k = (0.5, 0, 0). Here k is in the reciprocal axes of the conventional cell.", "Between the two edge states HSE06 gives a gap of 1.29 eV, one step of GW from it gives 1.36, QSGW gives 1.17 and QSGW with the vertex gives 1.12.", "Spin–orbit coupling narrows r²SCAN's gap by 0.04 eV, which isn't included."], "on_the_method": {"caveats": ["The vertex's step is from 8 k-points, with 38 filled bands and 32 empty ones. The numerical error is about ±0.20 eV, its largest part from the wide broadening with which the cycles were run."], "uncertainty_of_the_calculation": {"band gap": "0.2 eV"}}}, "run_times": {"this_calculation": ["Our DFT code, G₀W₀@HSE06 quasiparticle energies with their ground state, 2 runs (12 atoms, 575 bands, 100 eV screening cutoff): 42 s (16 k-points) and 64 s (36 k-points) on 16 vCPUs.", "Our DFT code, G₀W₀@r²SCAN quasiparticle energies with their ground state, 3 runs (12 atoms, 4 k-points): from 18 s (575 bands, 100 eV screening cutoff) to 52 s (1,141 bands, 165 eV screening cutoff) on 4 vCPUs (Intel Xeon), summing to 1.7 min.", "Our DFT code, G₀W₀@r²SCAN quasiparticle energies with their ground state (12 atoms, 4 k-points, 2,137 bands, 260 eV screening cutoff): 44 s on 16 vCPUs (Intel Xeon).", "Our DFT code, r²SCAN single point with band energies, 3 runs (12 atoms, 5×5×5 k-mesh): from 8 s (bands at 2 k-points) to 25 s (bands at 14 k-points) on 4 vCPUs, summing to 56 s.", "Our DFT code, r²SCAN+SOC single point with band energies (12 atoms, 72 k-points, with a search for the band edges over many further k-points): 15 s on 16 vCPUs (AMD EPYC)."]}}